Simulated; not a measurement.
{"formula": "MgGeP2", "space_group": "I-42d", "property": "point defect", "of": {"defect": "P on Ge's site"}, "method": {"name": "r²SCAN supercell at one k-point, searched from several starting structures in PBEsol, corrected for its size, and set against HSE06's band edges", "program": "VASP 6.6.1, with our DFT code for the band edges and the permittivity, and pydefect 0.10.1 for the correction", "known_error": "This sort of defect wasn't checked systematically, but donors' levels deeper than 0.1 eV were 0.4 eV from measured ones on average, and anion vacancies' 0.6 eV; formation energies were 0.5 eV off for Schottky and Frenkel pairs, nearly all in halides, and a like calculation of neutral oxygen vacancies was 0.8 eV off."}, "notes": ["Charges from +1 to −1 were calculated, in a supercell of 48 atoms whose images lie 10.5 Å apart. There, at one mean-value k-point, away from Γ, VASP relaxed ten defect structures with PBEsol, and then, with r²SCAN, the best at each charge that the defect held. A relaxation stops, often at its first step in the second functional, once it is predicted to gain under 4 meV more in the first or 8 meV in the second, and that gain is counted. One that runs out of steps may have up to 50 meV left. The size correction (after Kumagai and Oba) uses a static permittivity of 10.4 to 11.0 by axis.", "The remaining notes are on the crystal's structure and ground state.", "The gap in r²SCAN is typically 20 to 30% too narrow, by our tests."], "caution": "Some of these results are doubtful; see the notes after them.", "values": {"host_band_gap_eV": 2.11, "stable_charges": [1, 0, -1], "transition_levels": [{"charges": "+1/0", "above_valence_band_eV": 1.75, "below_conduction_band_eV": 0.35}, {"charges": "0/-1", "above_valence_band_eV": 1.91, "below_conduction_band_eV": 0.2}], "formation_energy_with_fermi_level_at_valence_band_top_eV": {"+1": -0.1, "0": 1.65, "-1": 3.56}, "formation_energy_with_fermi_level_in_mid_gap_eV": 0.95, "growth_for_these_energies": {"favours_the_defect": "most", "chemical_potentials_from_elements_at_0_K_eV": {"P": -0.19, "Ge": 0.0}, "in_equilibrium_with": ["elemental Ge", "solid Mg₃P₂ from the Materials Project", "solid MgP₄ from the Materials Project"]}, "unpaired_electrons": {"+1": 0, "0": 1, "-1": 0}, "capture_of_a_carrier": {"charge_before": 0, "captures": "hole", "zero_phonon_line_eV": 1.75, "relaxation_energy_eV": 0.38, "mean_phonon_energy_meV": 29, "huang_rhys_factor": 13.2, "classical_barrier_to_nonradiative_capture_eV": 1.24, "emission_peak_if_radiative_eV": 1.37, "emission_width_at_300_K_eV": 0.35}}, "structure": {"cell": {"a": 5.765, "c": 10.616}, "sites": [["Mg", "4a", 0, 0, 0], ["Ge", "4b", 0, 0, 0.5], ["P", "8d", 0.2804, 0.25, 0.125]], "relaxed_in": "r²SCAN", "starting_structure": "a calculated one from the Materials Project"}, "ground_state": {"method": "r²SCAN", "program": "our DFT code", "energy_above_hull_meV_per_atom": 4, "magnetic_order": "none"}, "notes_on_the_results": {"notes": ["Aligned by the mean electrostatic potential, HSE06's valence-band top lies 0.28 eV below r²SCAN's, and its conduction-band bottom 0.09 eV above r²SCAN's, whose gap is 1.74 eV with the supercell's settings. Unless it is said below, a deep level stays put while those edges move, so its depth changes by that edge's shift.", "At a charge of +1, it has 4 P at 2.21 Å, where Ge had 4 P at 2.33 Å. At a charge of 0, with one unpaired electron and 84% of the atoms' spin on four P and one Ge, it has 4 P at 2.21 to 2.28 Å, where Ge had 4 P at 2.33 Å. At a charge of −1, it has 4 P at 2.24 to 2.39 Å, where Ge had 4 P at 2.33 Å, and lies 0.3 Å off the site.", "These energies put the crystal 4 meV per atom above its competing phases of other formulas, which is within the functional's error, so it is taken as level with them, which narrows the chemical potentials' range or fixes them.", "At a charge of 0 the defect can capture a hole from the valence-band top, which frees 1.75 eV. The atoms then move, by 3.2 amu^½ Å in mass-weighted distance, and give 0.38 eV to phonons, so the emission peaks at 1.37 eV. Of that relaxation, 0.04 eV is the correction for the cell's size, mostly for the ions' polarisation beyond it. The motion and its forces are only those within the cell. By the forces that set off that motion, the phonons' mean energy is 29 meV, and so the Huang–Rhys factor is 13. That makes the band 0.25 eV wide at half its height in the cold, and 0.35 eV at 300 K. The two states' parabolas cross 1.2 eV up, which is the classical barrier to capture without light. Any error in HSE06's gap passes into these energies. Stiff modes rule the phonons' mean energy, so the Huang–Rhys factor is a lower bound. In our tests in GaN, this method's emission peaks were 0.15 to 0.9 eV too low.", "These further numbers aren't settled. At a charge of 0 the search for a trapped electron found one that is bound by 0.47 eV, but only 22% of it lies on its leading atom. The distortion that traps the electron costs 0.39 eV, so that its light would peak at 1.24 eV.", "With the Fermi level less than 0.10 eV above the valence-band top its energy is below zero, so it would form until it had pushed the Fermi level back.", "The charge 0 is stable by only 0.08 eV, which is within this method's error, so it may not be stable at all. Only the nearest neighbours are listed, so longer bonds may be left out."]}, "run_times": {"this_property": ["Our DFT code, r²SCAN single point (8 atoms, 75 k-points): 6 s on 4 vCPUs (AMD EPYC).", "Our DFT code, HSE06 single point with band energies (8 atoms, 75 k-points, bands at 2 k-points): 31 s on 16 vCPUs (AMD EPYC).", "Our DFT code, r²SCAN single point with band energies (8 atoms, 5×5×5 k-mesh, bands at 4 k-points): 6 s on 4 vCPUs (AMD EPYC).", "Our DFT code, r²SCAN DFPT Γ-point phonons, permittivity and Born charges with their ground state (8 atoms, 5×5×5 k-mesh, further k-points of its own for the field's response): 55 s on 4 vCPUs (AMD EPYC 9R45).", "pydefect, finite-size charge corrections, 14 runs: 2 to 3 s each on 4 vCPUs, summing to 30 s.", "Its runs, timed or not, include those on the perfect crystal, and any on an element, but not those behind its hull of competing phases."]}}